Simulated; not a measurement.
{"formula": "Ba2ZnPtO6", "space_group": "Fm-3m", "property": "electric field gradients and quadrupole couplings", "method": {"name": "r²SCAN", "program": "dft", "known_error": "In our tests on 74 crystals, none a known magnet or with a U, 83 quadrupole couplings lay typically 10% from the measured ones, but small ones can be far off, and in four salts with nearly degenerate d orbitals Fe's Mössbauer splittings were mostly 1.6 to 3 times too large."}, "notes": ["The gradients are for atoms at rest. Vzz is the tensor's principal value of largest size. A coupling is the size of eQVzz/h, for the isotope's tabulated quadrupole moment Q (Stone, IAEA, INDC(NDS)-0833, 2021).", "Spin–orbit coupling is left out, which can move the gradients at and beside Pt. In our tests it moved some heavy elements' by next to nothing, and Bi's in Bi₂Se₃ by over half.", "The gradients are those of the magnetic state, whose order, uneven filling of the orbitals or slight distortion can give a site a gradient or an asymmetry that the structure's symmetry forbids. Where it makes a site's atoms differ, the largest is given. An NQR line leaves out the hyperfine field of that order, which would split it.", "The remaining notes are on the crystal's structure and ground state.", "Without a U, r²SCAN can turn an insulating oxide or halide with moments into a metal.", "The magnetic orders were compared without spin–orbit coupling, which is strong on Pt, and can change which is lowest.", "r²SCAN can give a metal moments that are too large, or that the real one lacks, and can choose the wrong order."], "caution": "The crystal's structure or ground state is in some doubt; see the notes after the results.", "values": {"sites": {"Ba": {"Vzz_1e21_V_per_m2": 0.0}, "Zn": {"Vzz_1e21_V_per_m2": 0.0}, "Pt": {"Vzz_1e21_V_per_m2": 0.0}, "O": {"Vzz_1e21_V_per_m2": 12.8, "asymmetry": 0.0, "Vzz_axis": "along ⟨100⟩ (along its bonds to Pt and Zn)", "isotope": "17O", "quadrupole_coupling_size_MHz": 7.94, "highest_NQR_line_MHz": 2.38}}}, "structure": {"cell": {"a": 8.1}, "sites": [["Ba", "8c", 0.25, 0.25, 0.25], ["Zn", "4a", 0, 0, 0], ["Pt", "4b", 0.5, 0.5, 0.5], ["O", "24e", 0.2575, 0, 0]], "relaxed_in": "r²SCAN", "starting_structure": "a calculated one from the Alexandria database"}, "ground_state": {"method": "r²SCAN", "program": "dft", "energy_above_hull_meV_per_atom": 27, "magnetic_order": "ferromagnetic"}, "notes_on_the_results": {"notes": ["Among the atoms of O, Vzz lies along 3 different directions.", "By Löwdin's projections, O's p orbital along the axis of Vzz holds 1.49 electrons, and the two across it 1.73 each on average. These counts move charge from anions to cations, so they compare only between sites with like neighbours, and to about 0.03 electron. In our tests such counts followed large changes of a gradient, but not always those of about 10%.", "The remaining notes are on the crystal's structure and ground state.", "By the formula's charges, its Pt has four 5d electrons, and in an octahedron spin–orbit coupling usually leaves such an ion with no moment (J = 0). So the real crystal may well have no moments on Pt, and no order of them. In our tests K₂OsBr₆ and Ba₂YIrO₆ kept their moments even with the coupling, though both are really non-magnetic (Warzanowski et al., doi:10.1103/PhysRevB.108.125120, 2023; and Hammerath et al., arXiv:1707.06027, 2017)."]}, "run_times": {"this_property": ["r²SCAN single point with electric field gradients (10 atoms, 14×14×14 k-mesh, spin-polarised): 21 s on 16 vCPUs (AMD EPYC).", "r²SCAN single point with electric field gradients (10 atoms, 11×11×11 k-mesh, spin-polarised): 38 s on 4 vCPUs (AMD EPYC).", "r²SCAN single point (10 atoms, 9×9×9 k-mesh, spin-polarised): 28 s on 4 vCPUs (AMD EPYC).", "Together these used 10 vCPU-minutes."]}}